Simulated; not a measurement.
{"layers_of": "NO", "formula": "NO", "series": "Only the coverage changes.", "face": "Cu(111)", "about": "Part of a network of reactions for the thermal atomic layer deposition of Cu on itself. The slab was cut from the crystal at rev-vdW-DF2's lattice (a = 3.608 Å), and is 6.2 Å thick, with its lowest 50% of atoms held. In rev-vdW-DF2's tests of this slab with Cl, CO and an adatom, a finer k-mesh than the energies' moved an energy of adsorption by up to 0.02 eV (1.4%), a wider cell (where the site was the same) by 0.03 eV (2.2%), and more held layers by 0.04 eV (3.0%), where the percentages are of those energies' mean size.", "method": "Plane-wave PAW DFT in our DFT code. rev-vdW-DF2 made the structures and vibrations, from starts that learned potentials proposed, and r²SCAN+rVV10, optB88-vdW and RPBE are single points on those structures. optB88-vdW is close kin to rev-vdW-DF2, so their agreement shows little. RPBE has no dispersion, so it binds large fragments too weakly, to the slab and to each other. A star marks what is adsorbed. Energies are electronic, with no zero-point energy unless they say so. PET-MAD ran with D3 dispersion. The slab is Cu64, with its lowest 32 atoms held, in a cell of 0.90 nm² by 22.5 Å, with a dipole correction. Its k-mesh is 2×2 shifted for structures and 4×4 shifted for energies, which are extrapolated from a Gaussian smearing of 0.2 eV. Each energy had a search for lower electronic states. rev-vdW-DF2's also tested for a magnet, and the other methods have spin only where it found one. Each layer is the lowest that was found with every copy whole and touching the slab, and with no atom of the slab over about 1.8 Å from its site. It has to repeat with the cell, so an order that doesn't fit is missed. Copies may not come within bonding distance, of about 1.25 single bonds, except by metal, Si or B atoms, or as bare P. Nothing here tests a layer against breaking up, or against a compound of the film.", "known_errors": ["Against 9 binding energies of H, O and small molecules on Ru, Rh and Ir, derived from measurements, the mean absolute error was 0.33 eV (29% of the mean size) in rev-vdW-DF2, 0.49 (43%) in r²SCAN+rVV10, 0.33 (29%) in optB88-vdW and 0.29 (25%) in RPBE. In rev-vdW-DF2, all of them were too strong. RPBE's error is mostly that of NH₃ and two alkanes, which it binds too weakly or not at all. In rev-vdW-DF2, 7 differences between them of over 0.2 eV (0.61 on average) were 25% off, and 100% had the right sign. So rev-vdW-DF2 missed our pass mark (0.2 eV and 25%, with differences under 50% off and 85% right in sign). Trends between faces are barely tested. No measured case had a halogen, a precursor or a large ligand, or was on Mo or a compound.", "Against the 7 densest layers seen in vacuum on Ru and Rh, the mean absolute error was 0.10 of a layer (17% of the mean size) in rev-vdW-DF2, 0.14 (23%) in r²SCAN+rVV10, 0.10 (17%) in optB88-vdW and 0.08 (14%) in RPBE. Ours end where one more molecule binds by under 30 kT, partly at assumed temperatures, and Cl's and Br's were 56% and 31% too dense in rev-vdW-DF2, though slow sticking may limit the measured ones. Against 2 measured falls of binding with coverage on Ru, the mean absolute error was 0.18 eV (41% of the mean size) in rev-vdW-DF2, 0.15 (34%) in r²SCAN+rVV10, 0.18 (40%) in optB88-vdW and 0.07 (16%) in RPBE. So rev-vdW-DF2 met our pass mark (20% in the layers, and 0.2 eV and 50% in the falls). No measured case was of a large ligand, or on Mo or a compound.", "For 42 random fragments and faces, a search twice as long from another seed differed by 0.010 eV a copy on average over 216 counts (4% of their mean change with coverage), and 0.24 at worst, where no atom of the slab had moved by over 0.8 Å. Where one had, it was 0.037 eV a copy on average over 69 counts (11% of their mean change with coverage), and 0.23 at worst.", "In 54 random cases with no spin in the narrower cells, VASP's r²SCAN+rVV10 gave the changes in a copy's mean energy with coverage within 0.011 eV of this program's on average (2.4% of their mean size), and 0.05 eV at worst."], "search": "At each count the learned potential PET-MAD began 64 to 96 relaxations, of ordered and random arrangements and of changes to the lowest. Another learned potential also ranked the lowest, with short anneals. DFT relaxed up to 4 of each count, and a lower one may exist.", "reaction": "NO(g) → NO*", "how_to_read": "A further copy's energy is the mean for those added since the row before. Structures have z from the clean slab's highest atom. Only the last listed copy vibrates, with everything else still, and it needn't be a typical one.", "clean_face_in_rev-vdW-DF2": {"sides_Å": [[10.2, 0.0], [-5.1, 8.84]], "repeats_of_its_smallest_cell": 16, "work_function_eV": 5.02, "highest_atoms_Å": "Cu -0.03 1.49 -2.06; Cu -1.30 3.70 -2.06; Cu -2.58 5.91 -2.06; Cu -3.85 8.12 -2.06; Cu 2.52 1.49 -2.06; Cu 1.25 3.70 -2.06; Cu -0.03 5.91 -2.06; Cu -1.30 8.12 -2.06; Cu 5.08 1.49 -2.06; Cu 3.80 3.70 -2.06; Cu 2.52 5.91 -2.06; Cu 1.25 8.12 -2.06; Cu 7.63 1.49 -2.06; Cu 6.35 3.70 -2.06; Cu 5.07 5.91 -2.06; Cu 3.80 8.12 -2.06; Cu 1.24 0.75 0.00; Cu -0.03 2.96 0.00; Cu -1.31 5.17 0.00; Cu -2.58 7.38 0.00; Cu 3.80 0.75 0.00; Cu 2.52 2.96 0.00; Cu 1.24 5.17 0.00; Cu -0.03 7.38 0.00; Cu 6.35 0.75 0.00; Cu 5.07 2.96 0.00; Cu 3.80 5.17 0.00; Cu 2.52 7.38 0.00; Cu 8.90 0.75 0.00; Cu 7.62 2.96 0.00; Cu 6.35 5.17 0.00; Cu 5.07 7.38 0.00"}, "layers": [{"copies": 1, "per_nm²": 1.1, "each_further_copy_eV": {"rev-vdW-DF2": -1.25, "r²SCAN+rVV10": -1.3, "optB88-vdW": -1.2, "RPBE": -0.66, "range": "0.64 eV, 58% of their mean size (0.10 eV without RPBE)", "signs": "agree"}, "in_rev-vdW-DF2": {"copies_by_their_bonds": {"N to 3 Cu": 1}, "bonds_to_the_slab_Å": {"N–Cu": "1.99 to 2.01"}, "mean_bader_charge_e": -0.53, "work_function_eV": 5.22, "largest_move_of_a_slab_atom_Å": 0.09, "the_last_copy's_wavenumbers_cm-1": "125 132 268 273 299 1459", "structure_Å": "N -2.57 8.85 1.36; O -2.59 8.85 2.57"}}, {"copies": 4, "per_nm²": 4.4, "each_further_copy_eV": {"rev-vdW-DF2": -1.31, "r²SCAN+rVV10": -1.38, "optB88-vdW": -1.26, "RPBE": -0.56, "range": "0.82 eV, 73% of their mean size (0.12 eV without RPBE)", "signs": "agree"}, "mean_of_all_copies_eV": {"rev-vdW-DF2": -1.29, "r²SCAN+rVV10": -1.36, "optB88-vdW": -1.25, "RPBE": -0.59}, "in_rev-vdW-DF2": {"copies_by_their_bonds": {"N to 3 Cu": 4}, "bonds_to_the_slab_Å": {"N–Cu": "1.96 to 2.12"}, "to_the_nearest_other_copy_Å": "2.60 to 2.61", "mean_bader_charge_e": -0.46, "work_function_eV": 5.55, "largest_move_of_a_slab_atom_Å": 0.16, "the_last_copy's_wavenumbers_cm-1": "147 181 262 381 442 1494", "structure_Å": "N -1.49 6.63 1.41; O -1.35 6.64 2.60; N 0.01 4.27 1.43; O 0.00 4.41 2.62; N 5.04 0.21 1.41; O 5.05 0.07 2.60; N 1.46 6.64 1.40; O 1.31 6.65 2.59"}}, {"copies": 6, "per_nm²": 6.7, "each_further_copy_eV": {"rev-vdW-DF2": -1.2, "r²SCAN+rVV10": -1.26, "optB88-vdW": -1.15, "RPBE": -0.47, "range": "0.79 eV, 77% of their mean size (0.11 eV without RPBE)", "signs": "agree"}, "mean_of_all_copies_eV": {"rev-vdW-DF2": -1.26, "r²SCAN+rVV10": -1.32, "optB88-vdW": -1.21, "RPBE": -0.55}, "in_rev-vdW-DF2": {"copies_by_their_bonds": {"N to 3 Cu": 6}, "bonds_to_the_slab_Å": {"N–Cu": "1.95 to 2.15"}, "to_the_nearest_other_copy_Å": "2.55 to 2.62", "mean_bader_charge_e": -0.46, "work_function_eV": 5.81, "largest_move_of_a_slab_atom_Å": 0.16, "the_last_copy's_wavenumbers_cm-1": "141 169 273 358 409 1480", "structure_Å": "N 3.97 6.43 1.44; O 3.90 6.57 2.63; N -4.92 8.86 1.44; O -5.04 8.80 2.63; N 5.05 1.65 1.42; O 5.09 1.49 2.61; N 6.23 -2.34 1.41; O 6.24 -2.20 2.60; N 2.50 8.97 1.39; O 2.48 8.90 2.59; N 3.73 -0.78 1.40; O 3.88 -0.75 2.60"}}, {"copies": 8, "per_nm²": 8.9, "each_further_copy_eV": {"rev-vdW-DF2": -1.26, "r²SCAN+rVV10": -1.32, "optB88-vdW": -1.19, "RPBE": -0.68, "range": "0.64 eV, 58% of their mean size (0.13 eV without RPBE)", "signs": "agree"}, "mean_of_all_copies_eV": {"rev-vdW-DF2": -1.26, "r²SCAN+rVV10": -1.32, "optB88-vdW": -1.21, "RPBE": -0.58}, "in_rev-vdW-DF2": {"copies_by_their_bonds": {"N to 3 Cu": 8}, "bonds_to_the_slab_Å": {"N–Cu": "1.98 to 2.00"}, "to_the_nearest_other_copy_Å": "2.94", "mean_bader_charge_e": -0.46, "work_function_eV": 6.07, "largest_move_of_a_slab_atom_Å": 0.12, "the_last_copy's_wavenumbers_cm-1": "145 148 298 412 413 1496", "structure_Å": "N 2.53 5.90 1.44; O 2.52 5.91 2.64; N -2.58 5.90 1.44; O -2.58 5.91 2.64; N -0.02 1.49 1.44; O -0.03 1.49 2.64; N 5.08 1.49 1.44; O 5.07 1.49 2.64; N 2.53 8.85 1.43; O 2.53 8.85 2.63; N -2.57 8.85 1.43; O -2.57 8.85 2.63; N 5.08 4.43 1.43; O 5.08 4.43 2.63; N -0.02 4.43 1.43; O -0.02 4.43 2.63"}}, {"copies": 10, "per_nm²": 11.1, "each_further_copy_eV": {"rev-vdW-DF2": -1.01, "r²SCAN+rVV10": -1.04, "optB88-vdW": -0.98, "RPBE": -0.05, "range": "0.99 eV, 129% of their mean size (0.06 eV without RPBE)", "signs": "agree"}, "mean_of_all_copies_eV": {"rev-vdW-DF2": -1.21, "r²SCAN+rVV10": -1.27, "optB88-vdW": -1.16, "RPBE": -0.48}, "in_rev-vdW-DF2": {"copies_by_their_bonds": {"N to 3 Cu": 10}, "bonds_to_the_slab_Å": {"N–Cu": "1.96 to 2.16"}, "to_the_nearest_other_copy_Å": "2.73 to 2.92", "mean_bader_charge_e": -0.43, "work_function_eV": 6.17, "largest_move_of_a_slab_atom_Å": 0.17, "the_last_copy's_wavenumbers_cm-1": "149 179 286 410 454 1518", "structure_Å": "N 7.63 0.01 1.45; O 7.64 0.01 2.65; N 4.89 4.32 1.44; O 4.89 4.30 2.63; N -1.08 6.74 1.45; O -1.20 6.69 2.64; N 2.54 5.93 1.43; O 2.54 5.91 2.63; N -0.04 1.46 1.43; O -0.02 1.48 2.63; N 0.22 4.29 1.44; O 0.23 4.28 2.64; N 6.18 6.74 1.45; O 6.28 6.68 2.64; N 5.10 1.47 1.42; O 5.07 1.49 2.62; N 7.65 4.20 1.45; O 7.64 4.32 2.64; N 2.54 0.23 1.44; O 2.54 0.25 2.63"}}, {"copies": 12, "per_nm²": 13.3, "each_further_copy_eV": {"rev-vdW-DF2": -0.92, "r²SCAN+rVV10": -0.89, "optB88-vdW": -0.94, "RPBE": -0.08, "range": "0.86 eV, 122% of their mean size (0.05 eV without RPBE)", "signs": "agree"}, "mean_of_all_copies_eV": {"rev-vdW-DF2": -1.16, "r²SCAN+rVV10": -1.21, "optB88-vdW": -1.12, "RPBE": -0.41}, "in_rev-vdW-DF2": {"copies_by_their_bonds": {"N to 3 Cu": 8, "N to 1 Cu": 4}, "bonds_to_the_slab_Å": {"N–Cu": "1.84 to 2.04"}, "to_the_nearest_other_copy_Å": "2.56 to 2.58", "mean_bader_charge_e": -0.37, "work_function_eV": 5.79, "largest_move_of_a_slab_atom_Å": 0.1, "the_last_copy_is_bonded": "N to 3 Cu", "the_last_copy's_wavenumbers_cm-1": "163 181 284 414 421 1470", "structure_Å": "N 0.00 5.88 1.46; O -0.02 5.88 2.66; N 5.10 8.85 1.45; O 5.11 8.86 2.66; N -0.01 8.85 1.45; O 0.01 8.86 2.65; N 2.55 1.46 1.46; O 2.53 1.46 2.66; N -0.12 3.11 1.76; O -0.25 3.32 2.89; N 2.64 7.21 1.76; O 2.74 6.98 2.89; N 5.19 2.79 1.76; O 5.29 2.56 2.89; N 2.54 4.43 1.45; O 2.56 4.44 2.65; N 7.63 1.48 1.46; O 7.62 1.46 2.66; N -2.67 7.52 1.76; O -2.81 7.73 2.89; N 5.08 5.90 1.46; O 5.07 5.88 2.66; N -2.55 4.43 1.45; O -2.54 4.44 2.66"}}, {"copies": 13, "per_nm²": 14.4, "each_further_copy_eV": {"rev-vdW-DF2": -0.62, "r²SCAN+rVV10": -0.68, "optB88-vdW": -0.56, "RPBE": 0.69, "range": "1.37 eV, 215% of their mean size (0.12 eV without RPBE)", "signs": "differ, but only by RPBE's"}, "mean_of_all_copies_eV": {"rev-vdW-DF2": -1.12, "r²SCAN+rVV10": -1.16, "optB88-vdW": -1.08, "RPBE": -0.33}, "in_rev-vdW-DF2": {"copies_by_their_bonds": {"N to 3 Cu": 10, "N to 1 Cu": 3}, "bonds_to_the_slab_Å": {"N–Cu": "1.93 to 2.12"}, "to_the_nearest_other_copy_Å": "1.94 to 2.69", "mean_bader_charge_e": -0.36, "work_function_eV": 6.16, "largest_move_of_a_slab_atom_Å": 0.12, "the_last_copy_is_bonded": "N to 1 Cu", "the_last_copy's_wavenumbers_cm-1": "115 164 240 347 491 1629", "structure_Å": "N -2.36 3.19 1.94; O -2.73 2.90 3.01; N -0.11 3.01 1.89; O 0.25 2.81 2.98; N -3.66 6.61 1.46; O -3.69 6.68 2.65; N 5.20 4.29 1.46; O 5.13 4.28 2.65; N 5.18 1.53 1.41; O 5.15 1.51 2.61; N -1.29 8.00 1.41; O -1.28 8.04 2.61; N 7.59 0.18 1.44; O 7.55 0.14 2.64; N 1.09 6.60 1.44; O 1.11 6.65 2.64; N 3.82 6.63 1.46; O 3.82 6.64 2.65; N 2.43 4.30 1.46; O 2.48 4.30 2.65; N 0.04 0.17 1.46; O 0.07 0.13 2.65; N 2.46 1.53 1.42; O 2.50 1.50 2.61; N -1.39 4.87 1.94; O -1.32 5.34 3.01"}}, {"copies": 14, "per_nm²": 15.5, "each_further_copy_eV": {"rev-vdW-DF2": 1.09, "r²SCAN+rVV10": 0.85, "optB88-vdW": 1.23, "RPBE": 2.71, "range": "1.86 eV, 127% of their mean size (0.38 eV without RPBE)", "signs": "agree"}, "mean_of_all_copies_eV": {"rev-vdW-DF2": -0.96, "r²SCAN+rVV10": -1.02, "optB88-vdW": -0.92, "RPBE": -0.11}, "in_rev-vdW-DF2": {"copies_by_their_bonds": {"N to 3 Cu": 14}, "bonds_to_the_slab_Å": {"N–Cu": "1.95 to 2.15"}, "to_the_nearest_other_copy_Å": "2.45 to 2.72", "mean_bader_charge_e": -0.38, "work_function_eV": 6.15, "largest_move_of_a_slab_atom_Å": 0.09, "the_last_copy's_wavenumbers_cm-1": "203 232 251 467 476 1560", "structure_Å": "N 1.38 2.21 1.49; O 1.33 2.20 2.68; N 2.75 0.10 1.50; O 2.74 0.10 2.68; N 3.82 6.62 1.50; O 3.82 6.62 2.68; N 5.10 1.48 1.44; O 5.09 1.48 2.64; N 1.24 6.69 1.50; O 1.27 6.66 2.68; N 10.21 0.00 1.50; O 10.21 0.01 2.68; N 2.34 8.96 1.50; O 2.35 8.95 2.68; N -1.20 6.70 1.50; O -1.24 6.66 2.68; N 5.12 4.20 1.50; O 5.11 4.21 2.68; N 7.63 4.32 1.50; O 7.64 4.37 2.68; N -1.35 2.21 1.50; O -1.30 2.20 2.68; N 0.01 4.41 1.48; O 0.01 4.41 2.67; N 2.60 4.33 1.49; O 2.58 4.38 2.68; N 6.40 6.61 1.50; O 6.40 6.61 2.68"}}, {"copies": 16, "per_nm²": 17.7, "each_further_copy_eV": {"rev-vdW-DF2": -0.7, "r²SCAN+rVV10": -0.34, "optB88-vdW": -0.92, "RPBE": -0.07, "range": "0.85 eV, 167% of their mean size (0.58 eV without RPBE)", "signs": "agree"}, "mean_of_all_copies_eV": {"rev-vdW-DF2": -0.93, "r²SCAN+rVV10": -0.94, "optB88-vdW": -0.92, "RPBE": -0.1}, "in_rev-vdW-DF2": {"copies_by_their_bonds": {"N to 1 Cu": 16}, "bonds_to_the_slab_Å": {"N–Cu": "1.95 to 1.97"}, "to_the_nearest_other_copy_Å": "2.17 to 2.39", "mean_bader_charge_e": -0.22, "work_function_eV": 5.83, "largest_move_of_a_slab_atom_Å": 0.05, "the_last_copy's_wavenumbers_cm-1": "208 210 265 379 406 1683", "structure_Å": "N 2.63 2.90 1.95; O 2.54 2.95 3.10; N 2.46 7.20 1.96; O 2.54 7.36 3.11; N -2.64 7.20 1.96; O -2.56 7.36 3.11; N 7.73 2.90 1.94; O 7.65 2.95 3.10; N 1.38 5.32 1.96; O 1.27 5.16 3.11; N 6.27 0.80 1.95; O 6.38 0.74 3.11; N 11.38 0.80 1.95; O 11.48 0.74 3.11; N 6.48 5.32 1.96; O 6.37 5.16 3.11; N -0.09 2.78 1.96; O -0.01 2.95 3.11; N 0.07 7.32 1.95; O -0.01 7.37 3.10; N 5.18 7.32 1.94; O 5.09 7.37 3.10; N 5.01 2.78 1.96; O 5.10 2.95 3.11; N 3.72 5.21 1.95; O 3.83 5.15 3.11; N 9.03 0.90 1.96; O 8.93 0.74 3.11; N 3.93 0.90 1.96; O 3.82 0.74 3.11; N 8.83 5.22 1.95; O 8.93 5.15 3.11"}}], "denser_layers": "With 17 copies PET-MAD's relaxations left no such layer: a copy rose out of contact with the slab (27 starts); two copies came within bonding distance (5 starts). DFT didn't try that count. So the last row is where the search ended, and a real layer may saturate before or after it.", "unevenness": "In rev-vdW-DF2 these counts lie above patches of a thinner and a denser layer: 14 (1.19 eV a cell). Either the copies gather into islands, or the cell or the search missed a lower arrangement.", "whether_the_methods_agree_on_further_copies": {"margin_eV": 0.05, "on_each_member's_sign": {"agree": 7, "disagree": 1, "too_close_to_tell": 1}, "on_each_pair's_order": {"agree": 27, "disagree": 3, "too_close_to_tell": 6}}, "run_times": ["a search for a fragment's layers with the learned potential PET-MAD (104 atoms): 2,025 s on 16 vCPUs (AMD EPYC).", "anneals by molecular dynamics, and relaxations with a learned potential, and not DFT, 9 runs (66 to 96 atoms): 94 to 140 s each on one shared H100.", "relaxations with a learned potential, and not DFT, 9 runs (66 to 96 atoms): 1 to 2 s each on one shared H100.", "rev-vdW-DF2 relaxation of a slab in our DFT code, 38 runs (64 to 96 atoms): 29 to 246 s each on 16 vCPUs (AMD EPYC, Intel Xeon).", "rev-vdW-DF2 single point on a slab in our DFT code, with a search for lower electronic states, 11 runs (64 to 96 atoms): 61 to 852 s each on 16 vCPUs (AMD EPYC, Intel Xeon).", "r²SCAN+rVV10 single point on a slab in our DFT code, with a search for lower electronic states, 10 runs (64 to 96 atoms): 141 to 382 s each on 16 vCPUs (AMD EPYC, Intel Xeon).", "optB88-vdW single point on a slab in our DFT code, with a search for lower electronic states, 10 runs (64 to 96 atoms): 51 to 133 s each on 16 vCPUs (AMD EPYC, Intel Xeon).", "RPBE single point on a slab in our DFT code, with a search for lower electronic states, 10 runs (64 to 96 atoms): 42 to 141 s each on 16 vCPUs (AMD EPYC, Intel Xeon).", "rev-vdW-DF2 force constants of an adsorbate by finite differences in our DFT code, 9 runs (66 to 96 atoms): 157 to 469 s each on 16 vCPUs (AMD EPYC, Intel Xeon)."]}